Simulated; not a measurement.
{"formula": "BaGa2Ge2O8", "space_group": "P2_1/c", "property": "point defect", "of": {"defect": "Dy on Ba's site"}, "method": {"name": "HSE06 supercell at one k-point, with the atoms held where r²SCAN left them after a search in PBEsol, and corrected for its size, with the 4f electrons of Dy held in the core, as many as Dy³⁺ has", "program": "VASP 6.6.1, with our DFT code for the band gap and the permittivities, and pydefect 0.10.1 for the correction", "known_error": "This sort of defect wasn't checked systematically, but donors' levels deeper than 0.1 eV were 0.3 eV from measured ones on average, and anion vacancies' 0.5 eV; any level at which the 4f shell of Dy gains or loses an electron is missing, and so is any charge that needs one."}, "notes": ["Charges from +1 to −1 were calculated, in a supercell of 104 atoms whose images lie 12.8 Å apart. There, at one mean-value k-point, away from Γ, VASP relaxed ten defect structures with PBEsol, and then, with r²SCAN, the best at each charge that the defect held. A relaxation stops, often at its first step in the second functional, once it is predicted to gain under 4 meV more in the first or 8 meV in the second, and that gain is counted. One that runs out of steps may have up to 50 meV left. The size correction (after Kumagai and Oba) uses a static permittivity of 7.1 to 7.3 by axis.", "Only the nearest neighbours are listed, so longer bonds may be left out.", "The remaining notes are on the crystal's structure and ground state.", "The gap in r²SCAN is typically 20 to 30% too narrow, by our tests."], "caution": "Some of these results are doubtful; see the notes after them.", "structure": {"cell": {"a": 8.794, "b": 9.954, "c": 9.372, "beta": 90.32}, "sites": [["Ba", "4e", 0.2499, 0.0879, 0.1087], ["Ga", "4e", 0.0712, 0.6919, 0.0615], ["Ga", "4e", 0.4328, 0.0798, 0.7288], ["Ge", "4e", 0.0628, 0.0835, 0.7355], ["Ge", "4e", 0.4386, 0.6961, 0.065], ["O", "4e", 0.006, 0.0771, 0.3027], ["O", "4e", 0.0587, 0.6336, 0.6257], ["O", "4e", 0.0629, 0.1916, 0.5898], ["O", "4e", 0.2447, 0.0879, 0.8137], ["O", "4e", 0.2609, 0.6433, 0.0065], ["O", "4e", 0.4297, 0.1906, 0.5746], ["O", "4e", 0.4411, 0.6363, 0.624], ["O", "4e", 0.4928, 0.0896, 0.2992]], "relaxed_in": "r²SCAN", "starting_structure": "a measured one from the Crystallography Open Database"}, "values": {"host_band_gap_eV": 5.32, "stable_charges": [1, 0], "further_charges_may_be_stable": true, "transition_levels": [{"charges": "+1/0", "above_valence_band_eV": null, "below_conduction_band_eV": null}]}, "ground_state": {"method": "r²SCAN", "program": "our DFT code", "energy_above_hull_meV_per_atom": 0, "magnetic_order": "none"}, "notes_on_the_results": {"notes": ["VASP then ran HSE06 on two of the defect's structures and on the perfect cell, with the atoms held. Those are the states that were stable in r²SCAN or might become so, and the hybrid hasn't tested any other charge. The valence-band top is the perfect cell's highest level, moved by r²SCAN's step from its k-point to the true top, and the gap of 5.3 eV is HSE06's by our DFT code.", "As the Fermi level rises through the gap, the defect's charge goes from +1 to 0. (+1/0) isn't settled: at a charge of 0, the study in r²SCAN, with self-interaction taken out, traps its electron, and the hybrid binds it less than that study does, and by under 0.6 eV if at all, on a structure from that study. It isn't known whether the defect can turn negative.", "Counting from the valence-band top, the study from r²SCAN's energies, in the same gap, has (+1/0) at 4.40 eV. That study's energy at a charge of 0 isn't plain r²SCAN's, whose self-interaction tends to spread a carrier. The trapped electron's energy is taken from its orbital, as calculated in the same structure without that carrier. Not all of that study's levels are settled.", "At a charge of +1, it has 7 O at 2.43 to 2.61 Å, where Ba had 7 O at 2.73 to 2.82 Å.", "With self-interaction taken out, the study in r²SCAN traps an electron 0.92 eV from the conduction-band bottom, at a charge of 0. Methods can differ by half an eV or more on such a carrier, even on one structure.", "The 4f electrons of Dy are held in the core, so any band edge, level or trapping that they would bring is left out. At a charge of −1 the extra electrons spread widely from each of the search's usual starting structures that settled in PBEsol, whose conduction band lies too low. So four distorted starting structures were relaxed again at a k-point where that band lies 0.49 eV higher. None gave a settled structure with those electrons localised in the gap. A DX centre isn't ruled out.", "These further numbers aren't settled. A state at a charge of 0 isn't counted, since a carrier is bound less than in r²SCAN with its self-interaction taken out. If it is counted, then by HSE06's own states, at +1 and 0, (+1/0) lies 0.18 eV below the conduction-band bottom.", "No starting structure put a second electron into the first one's distortion, so a state with two may lie lower than any here, which would deepen its level or add one.", "HSE06 often makes so wide a gap too narrow, by a few tenths of an eV or, in the widest, by over 2 eV, so levels may lie further from one edge or both than is given, and one just inside the true gap may be missed.", "The remaining notes are on the crystal's structure and ground state.", "An estimate puts this formula's other structure higher. It rests on a stored DFT result in our DFT code's r²SCAN+rVV10, shifted by a fit to the scale of our DFT code's r²SCAN. Only the shift depends on a structure that a learned potential relaxed."]}, "run_times": {"this_property": ["Our DFT code, r²SCAN single point (52 atoms, 16 k-points): 18 s on 16 vCPUs (AMD EPYC).", "Our DFT code, HSE06 single point with band energies (52 atoms, 8 k-points, bands at 1 k-point): 3.6 min on 32 vCPUs (AMD EPYC).", "Our DFT code, r²SCAN single point with band energies (52 atoms, 24 k-points, bands at 4 k-points): 23 s on 16 vCPUs (AMD EPYC).", "Our DFT code, r²SCAN DFPT Γ-point phonons, permittivity and Born charges with their ground state (52 atoms, 16 k-points, further k-points of its own for the field's response): 4.8 min on 16 vCPUs (AMD EPYC).", "pydefect, finite-size charge corrections, 18 runs: 2 to 3 s each on 4 vCPUs, summing to 46 s.", "Its runs, timed or not, include those on the perfect crystal, and the semilocal search for the defect's structures."]}}